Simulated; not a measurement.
{"title": "XeF₂ breaking its Xe–F bond, on bare WC(0001), ending in W", "sort": "an etchant's dissociation", "process": "chemical etching, by neutral molecules or atoms in a vacuum, with no ions, light or solvent", "equation": "the surface + XeF₂(g) → F (on 1 W) + XeF (on 3 W)", "notation": "A star marks an atom that is bound to the rest of the solid, a dot a dangling bond, and (g) one molecule or atom in the gas.", "surface": "bare WC(0001), ending in W.", "molecules": ["XeF₂, xenon difluoride"], "series": [{"series": "A molecule breaks one of its bonds on a bare surface (the surface: bare WC(0001), ending in W)", "what_changes": "the etchant", "here": "XeF₂"}, {"series": "A molecule breaks one of its bonds on a bare surface (the etchant: XeF₂)", "what_changes": "the surface and its site", "here": "bare WC(0001), ending in W"}], "method": {"slab": "The slab was cut from the bulk crystal, with 7 atomic layers, and W outermost on both sides. The lowest 3 are held at the bulk's places. For this record DFT relaxed all but the 36 held atoms of the slab's 84 (W₄₈C₃₆), in a periodic cell of 10.07 by 10.07 Å at 120° (0.88 nm²) that is 27.5 Å high.", "dft": "Plane-wave PAW DFT, with a cutoff of 570 eV (around which the plane waves fade out), a 3×3 mesh of k-points centred on Γ, Gaussian smearing of 0.2 eV and a dipole correction. Each gas is one molecule in a box, at the same cutoff. Structures were converged on r²SCAN+rVV10's own forces, to 0.03 eV/Å unless a doubt says otherwise, by our optimiser, in which a learned potential only chooses the next point. Each energy is then a single point with a search for lower electronic states, magnetic ones included. The values in rev-vdW-DF2 and RPBE are such single points on r²SCAN+rVV10's structures, and not those methods' own minima or saddles. RPBE has no dispersion term, so can put a state that dispersion binds, as it does a large adsorbed molecule, far too high.", "search": "Paths were searched with the potential PET-MAD (PET-MAD-S 1.6, learned from r²SCAN without spin), with D3(BJ) added. From 1 choice of reacting atoms it relaxed 80 poses with the bonds half made, tried to climb from 16 of them to saddles, and drove the bonds from 10 other starts, and found 10 paths, repeats included. One of the lowest paths was then tried in DFT. A lower path, or another reaction altogether, may exist. Any barrier between the gas and the path's start wasn't searched for in DFT. Beside those counts, a second search from 40 new starts, with another learned potential, offered DFT no further path. The lowest product was sought from poses of the whole gas, and then by 396 relaxations in another learned potential, with the fragments set down at random sites or as in like cases' products. DFT relaxed 4 of the forms that those searches gave. The times that are listed leave out those searches' runs on the potentials.", "zero_point_terms": "They are harmonic, from the vibrations of 7 atoms at and around the reacting bonds, with all the others held."}, "known_errors": ["This sort of step hasn't been checked against measurements. Where 17 saddles from the same search were set against experiments, mostly for small molecules on silicon and metals, r²SCAN+rVV10's energy from the gas was off by 0.38 eV on average (70% of their mean size), and too low in 16. In a related check of 14 measured bonds of H, O, Cl and I atoms to metals, r²SCAN+rVV10 overbound by a mean 12% (28% in the four with a halogen), where RPBE erred by 5%.", "In a random 44 steps with a whole barrier, a harder search from another seed moved that by a mean 0.04 eV (3%), and lowered no highest saddle by over 0.05 eV, but in two it found only a barrier 0.3 or 0.5 eV (5 or 48%) higher. Of eight with a partial or stray path, it lowered one by 1.05 eV (75% of those barriers' mean). Of 11 with no barrier, it gave a saddle in one. ", "Energies are electronic ones, extrapolated to no smearing, with no zero-point, thermal or entropy terms and no spin–orbit coupling. They hold for this slab and coverage, and the slab's size wasn't varied for this case."], "reacting_bonds": {"mechanism_searched": "One Xe–F bond parts. The halves were drawn towards open atoms of the surface, but are free to end anywhere, or to part further.", "site_and_mechanism": "with only F drawn to W", "bonds_to_break": ["F86–Xe85"], "pairs_that_the_search_drew_together": ["W73–F86"]}, "outcome": "No barrier was found along this path. DFT followed it downhill to the reacted state. It starts 0.25 eV below the reactants apart, with the gas's nearest atom 3.5 Å from one of the surface's. The lowest product found with no other bond of the gas parted is F (on 3 W) + XeF (on 3 W).", "values": [{"quantity": "barrier from the path's start to its end", "definition": "No saddle was found, in r²SCAN+rVV10. The other methods didn't test that.", "eV": {"r²SCAN+rVV10": 0.0}}, {"quantity": "reaction energy", "definition": "The energy of the path's end less that of the reactants apart. It's negative where the step releases energy. The product is the minimum in which this path ends, and may not be the lowest.", "eV": {"r²SCAN+rVV10": -3.18, "rev-vdW-DF2": -3.01, "RPBE": -2.21}, "agreement": "The slab's 2 methods with dispersion agree on the sign, and span 0.17 eV, or 5% of r²SCAN+rVV10's value. RPBE, without dispersion, has the same sign as r²SCAN+rVV10.", "zero_point_term_to_add_eV": {"r²SCAN+rVV10": 0.0}}, {"quantity": "reaction energy to the lowest product found", "definition": "The energy of the same bond's splitting, to the lowest product of a separate search over sites and conformers, which a learned potential proposed and DFT relaxed. No path to that product was calculated. This case's series take this value. In it Xe85 is bonded to F87, W79, W82 and W83; F86 is bonded to W73, W77 and W76.", "eV": {"r²SCAN+rVV10": -3.85, "rev-vdW-DF2": -3.38, "RPBE": -2.46}, "agreement": "The slab's 2 methods with dispersion agree on the sign, and span 0.47 eV, or 12% of r²SCAN+rVV10's value. RPBE, without dispersion, has the same sign as r²SCAN+rVV10."}], "states": {"about": "All of these are r²SCAN+rVV10's, unless a key names another method. An atom's number is its place in the cell, and a bonded neighbour is any atom within about 1.3 times the sum of the covalent radii, which at a saddle can be a mere contact. Energies count from the surface before the step, with any arriving gas far away. Where a molecule has no bound empty level, its LUMO is a state of its box. A d band's centre is taken from 10 eV below the Fermi level to 5 eV above. The dipole is the whole cell's, and is positive where its positive end is on top.", "in_order": [{"state": "the surface before the step", "is": "a minimum", "bonded_neighbours_Å": {"W73": "C71 2.16, C61 2.16, C70 2.16"}, "bader_charges_e": {"W73": 0.72}, "work_function_eV": 5.17, "d_band_centres_from_the_fermi_level_eV": {"W73": -0.37}, "dipole_e_Å": -0.01}, {"state": "the arriving gas", "is": "a molecule of XeF₂", "lengths_Å": {"F86–Xe85": 1.99}, "bonded_neighbours_Å": {"Xe85": "F86 1.99, F87 1.99", "F86": "Xe85 1.99"}, "bader_charges_e": {"Xe85": 1.21, "F86": -0.6}, "homo_lumo_gap_eV": {"r²SCAN+rVV10": 4.71}}, {"state": "the path's start", "is": "no minimum, but the point from which DFT's free relaxation began, as the potential's search placed it", "energy_eV": -0.25, "lengths_Å": {"F86–Xe85": 2.01, "W73–F86": 3.47}}, {"state": "the path's end", "is": "a minimum", "energy_eV": -3.18, "lengths_Å": {"F86–Xe85": 3.27, "W73–F86": 1.91}, "bonded_neighbours_Å": {"W73": "F86 1.91, C70 2.22, C71 2.23, C61 2.23", "Xe85": "F87 2.16, W74 2.96, W77 2.96, W81 3.00", "F86": "W73 1.91"}, "bader_charges_e": {"W73": 1.19, "Xe85": 0.3, "F86": -0.68, "sum over the atoms from the gas": -1.04}, "work_function_eV": 6.57, "dipole_e_Å": -0.69, "other_bonds_since_the_reactants": "W74–Xe85, W77–Xe85 and W81–Xe85 formed"}]}, "structures": {"about": "Positions in Å of the reacting groups and the atoms that hold them, with the vacuum along +z. The minima and saddles are r²SCAN+rVV10's. The slab is periodic in its plane, so two bonded atoms may be printed a cell apart.", "the path's start": "C61 -0.84 4.36 13.11; C70 -3.35 2.91 13.11; C71 -3.36 5.81 13.11; W73 -2.52 4.36 14.48; W74 -2.52 7.27 14.46; W77 0.00 5.81 14.46; W81 0.00 8.72 14.46; Xe85 -2.20 5.74 19.37; F86 -2.46 4.35 17.94; F87 -1.96 7.11 20.80", "the path's end": "C61 -0.86 4.36 13.11; C70 -3.35 2.93 13.10; C71 -3.35 5.80 13.11; W73 -2.53 4.35 14.60; W74 -2.59 7.29 14.47; W77 0.05 5.76 14.47; W81 0.02 8.76 14.47; Xe85 -0.87 7.21 16.88; F86 -2.50 4.40 16.50; F87 -0.90 7.19 19.04"}, "run_times": ["search for the step's paths with the learned potential PET-MAD and D3(BJ) (87 atoms): 753 s on 16 vCPUs (AMD EPYC).", "starts for a second search with the learned potential PET-MAD and D3(BJ) (87 atoms): 224 s on 8 vCPUs (Intel Xeon).", "searches for saddles and their ends with a learned potential, and not DFT (87 atoms): 18 s on one shared H100.", "r²SCAN+rVV10 relaxation, with the learned potential PET-MAD choosing the steps, 5 runs (84 to 87 atoms): 102 to 642 s each on 16 vCPUs (AMD EPYC, AMD EPYC 9755, Intel Xeon 6975P-C, Intel Xeon Platinum 8375C).", "r²SCAN+rVV10 single point, with a search for lower electronic states, 7 runs (84 to 87 atoms): 742 to 1,203 s each on 16 vCPUs (AMD EPYC 9755, Intel Xeon, Intel Xeon 6975P-C).", "r²SCAN+rVV10 relaxation of a molecule in the DFT code, with the learned potential PET-MAD choosing the steps (3 atoms): 23 s on 8 vCPUs (AMD EPYC).", "r²SCAN+rVV10 single point of a molecule in the DFT code, with a search for lower electronic states (3 atoms): 21 s on 8 vCPUs (AMD EPYC).", "r²SCAN+rVV10 search for saddles and their ends in the DFT code, with the learned potential PET-MAD choosing the steps (87 atoms): 1,588 s on 16 vCPUs (Intel Xeon).", "rev-vdW-DF2 single point, with a search for lower electronic states, 3 runs (84 to 87 atoms): 323 to 428 s each on 16 vCPUs (Intel Xeon, Intel Xeon 6975P-C).", "RPBE single point, with a search for lower electronic states, 3 runs (84 to 87 atoms): 349 to 501 s each on 16 vCPUs (AMD EPYC 9755, Intel Xeon).", "rev-vdW-DF2 single point of a molecule in the DFT code, with a search for lower electronic states (3 atoms): 26 s on 8 vCPUs (Intel Xeon).", "RPBE single point of a molecule in the DFT code, with a search for lower electronic states (3 atoms): 15 s on 8 vCPUs (Intel Xeon).", "r²SCAN+rVV10 force constants by finite differences in the DFT code, 2 runs (84 to 87 atoms): 1,336 to 1,641 s each on 16 vCPUs (Intel Xeon).", "r²SCAN+rVV10 force constants by finite differences in the DFT code (3 atoms): 111 s on 8 vCPUs (Intel Xeon)."]}